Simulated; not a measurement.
{"formula": "Tl2(IO3)3", "space_group": "P-1", "property": "Bader charges", "method": {"name": "r²SCAN, with Bader's analysis of the density", "program": "our DFT code", "known_error": "In our tests on over 100 crystals, our DFT code's and VASP's mean charges of an element differed by 0.01 e in the median, and by about 0.3 e at most, in perchlorates, where our DFT code's match a calculation with all the electrons."}, "notes": ["Sites are numbered by element in the order of the structure's list, and are given only where an element's atoms differ by 0.05 e or more.", "A Bader charge is not an oxidation state: in a salt it's usually smaller, and in an alloy it also counts how the atoms share the space.", "Our own script averages the atoms' charges, and gives any maximum of the density on a bond between two like atoms of a non-metal or metalloid to those atoms.", "The values leave out spin–orbit coupling.", "The remaining notes are on the crystal's structure and ground state.", "The gap in r²SCAN is typically 20 to 30% too narrow, by our tests."], "values": {"mean_charges_e": {"Tl": 1.07, "I": 2.69, "O": -1.14}, "charges_of_unlike_sites_e": {"Tl1": 0.83, "Tl2": 1.77, "Tl3": 0.84}, "mean_basin_volumes_Å3": {"Tl": 26.4, "I": 16.1, "O": 16.0}}, "structure": {"cell": {"a": 7.129, "b": 7.147, "c": 10.664, "alpha": 87.61, "beta": 72.51, "gamma": 72.22}, "sites": [["Tl", "1a", 0, 0, 0], ["Tl", "1e", 0.5, 0.5, 0], ["Tl", "2i", 0.1652, 0.0381, 0.5979], ["I", "2i", 0.034, 0.5246, 0.8108], ["I", "2i", 0.4129, 0.4474, 0.3686], ["I", "2i", 0.4463, 0.9645, 0.1926], ["O", "2i", 0.0426, 0.5487, 0.3213], ["O", "2i", 0.081, 0.2112, 0.1817], ["O", "2i", 0.1577, 0.5466, 0.0491], ["O", "2i", 0.2859, 0.1461, 0.8118], ["O", "2i", 0.3219, 0.8375, 0.326], ["O", "2i", 0.3384, 0.5608, 0.61], ["O", "2i", 0.4145, 0.1987, 0.4112], ["O", "2i", 0.4335, 0.827, 0.0536], ["O", "2i", 0.4665, 0.6195, 0.8097]], "relaxed_in": "r²SCAN", "starting_structure": "a calculated one from the Materials Project"}, "ground_state": {"method": "r²SCAN", "program": "our DFT code", "energy_above_hull_meV_per_atom": 0, "magnetic_order": "none"}, "run_times": {"this_property": ["Our DFT code, r²SCAN single point with Bader charges (28 atoms, 90 k-points): 30 s on 16 vCPUs (AMD EPYC)."]}}